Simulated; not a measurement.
{"formula": "C10H10F6N2Ti", "space_group": "Ibam", "property": "relaxed structure and formation energy", "method": {"name": "r²SCAN+rVV10", "program": "dft", "known_error": "On molecular and organic crystals with hydrogen in our tests, none with a Hubbard U, it put 14 formation energies 0.1 eV per atom below their measured enthalpies, and made volumes 5% too small, on average. Its competing phases and elements may have used any of our builds. Put on one zero, their energies agreed within 0.13 meV per atom in nine of ten, but about one magnetic run in fifty ended in another state."}, "notes": ["The hull is built from a list of measured and predicted phases of these elements, in the same method. Most of those were relaxed by a learned potential and then loosely by DFT, which in a few left the potential's cell as it was.", "In our tests the cohesive energies of 22 transition metals missed by 0.4 eV per atom on average, and a compound carries its elements' errors in proportion.", "The formation energy leaves out zero-point energy, which matters with so much hydrogen, and in our tests those of compounds rich in N–H bonds lay 0.06 to 0.19 eV per atom below their measured enthalpies.", "The cohesive energy is relative to free atoms, and not to free molecules.", "An organic compound can lie far above the hull and still keep, since its bonds change only over high barriers.", "The groups are judged by their atoms' distances, and leave out bonds to metals.", "A label such as H1 counts that element's sites, in the structure's order.", "Our list of phases has no other structure of this formula, so none was compared.", "In a crystal of molecules, the gap in r²SCAN+rVV10 was typically 35 to 45% narrower than by G₀W₀ in our tests."], "values": {"formation_energy_eV_per_atom": -0.918, "energy_above_hull_meV_per_atom": 176, "cohesive_energy_eV_per_atom": 5.07, "band_gap_eV": 3.77, "gap_is_direct": true, "least_direct_gap_eV": 3.77, "density_g_per_cm3": 2.0, "volume_Å3_per_atom": 9.15, "magnetic_order": "none", "covalent_groups_of_non_metals_per_formula_unit": {"C10H10N2": 1}, "dimensions_of_bonding": 0, "is_polar": false, "nearest_neighbours_Å": {"N–H": 1.03, "H–C": 1.08, "C–C": 1.38, "Ti–F": 1.86}, "neighbours": {"N": "1 H at 1.03 Å and 2 C at 1.34 Å (C–N–C 123°)", "H1": "1 N at 1.03 Å, facing 2 F at 1.97 Å (N–H···F 135°)", "H2 and H3": "1 C at 1.08 Å", "Ti": "6 F (2 at 1.86, 2 at 1.87 and 2 at 1.90 Å) [TiF₆ octahedron]", "C1": "3 C (2 at 1.40 and 1 at 1.47 Å)", "C2": "1 H at 1.08 Å and 2 C at 1.38 and 1.40 Å (C–C–C 119°)", "C3": "1 H at 1.08 Å, 1 N at 1.34 Å and 1 C at 1.38 Å (N–C–C 120°)", "F1, F2 and F3": "1 Ti at 1.86 to 1.90 Å"}, "lowest_mixture_of_other_formulas": [{"formula": "(NH4)2TiF6", "space_group": "P-3m1", "share_of_atoms": 0.586, "formation_energy_eV_per_atom": -1.829, "structure_is_from": "the Materials Project"}, {"formula": "C", "share_of_atoms": 0.328}, {"formula": "CH4", "space_group": "I-43m", "share_of_atoms": 0.086, "formation_energy_eV_per_atom": -0.258, "structure_is_from": "the Materials Project"}], "energy_above_that_mixture_meV_per_atom": 176}, "structure": {"cell": {"a": 6.874, "b": 11.772, "c": 13.118}, "sites": [["N", "8g", 0, 0.2064, 0.25], ["H", "8g", 0, 0.119, 0.25], ["H", "16k", 0.1117, 0.4213, 0.0964], ["H", "16k", 0.1153, 0.2089, 0.1041], ["Ti", "4c", 0, 0, 0], ["C", "8g", 0, 0.4376, 0.25], ["C", "16k", 0.0605, 0.3779, 0.1637], ["C", "16k", 0.0634, 0.2609, 0.1663], ["F", "8h", 0, 0, 0.1445], ["F", "8j", 0.1331, 0.8621, 0], ["F", "8j", 0.2367, 0.0779, 0]], "relaxed_in": "r²SCAN+rVV10", "before_relaxation": {"source": "a measured one from the Crystallography Open Database", "space_group": "Ibam", "cell": {"a": 7.096, "b": 11.841, "c": 13.148}, "sites": [["N", "8g", 0, 0.2079, 0.25], ["H", "8g", 0, 0.1352, 0.25], ["H", "16k", 0.1036, 0.4171, 0.1075], ["H", "16k", 0.1095, 0.2212, 0.1124], ["Ti", "4c", 0, 0, 0], ["C", "8g", 0, 0.4373, 0.25], ["C", "16k", 0.063, 0.3786, 0.1651], ["C", "16k", 0.0642, 0.2619, 0.1677], ["F", "8h", 0, 0, 0.1436], ["F", "8j", 0.1303, 0.8648, 0], ["F", "8j", 0.2256, 0.0785, 0]]}}, "measured": ["Measured at 100 K: a = 7.096 Å, b = 11.841 Å and c = 13.148 Å (Gautier et al., Inorganic chemistry, 2015; COD 4342219). The relaxed volume is 3.9% smaller. In the measured cell, the relaxed fractional coordinates put every atom but H within 0.08 Å of its measured place, and every H within 0.20 Å. A measured place of H is often rough, above all where it was found with X-rays, which hardly see H and put it too near the atom that it is bonded to."], "notes_on_the_results": {"notes": ["DFT reaches this structure both by itself and after a learned potential has taken the relaxation's first steps. No distortion of lower symmetry was looked for, except any that an order of spins or orbitals brings, so the crystal may be unstable against one.", "The strongest bonds, judged by their lengths, form separate C₁₀H₁₀N₂ and TiF₆ groups, and the shortest contact between those is H–F at 1.97 Å. Between atoms other than H it is F–F at 2.77 Å.", "The formation energy is relative to N₂ molecules, H₂ molecules, ω-Ti (lower in r²SCAN+rVV10 than its usual form), graphite and F₂ molecules.", "No moments survive from a start with parallel spins.", "The band gap is direct, at a point near k = (0.26, 0, 0). The valence bands are as high at the zone-boundary point k = (0, 0, 1), to within 0.01 eV. The conduction bands are as low at Γ, to within 0.01 eV. Here k is in the reciprocal axes of the conventional cell."]}, "run_times": {"relaxation_and_ground_state": ["The learned potential PET-MAD, first guess at the structure, which DFT may not use (58 atoms): 23 s on 4 vCPUs (AMD EPYC).", "r²SCAN+rVV10 single point, 2 runs (58 atoms, 24 k-points, spin-polarised): 9 to 15 s each on 16 vCPUs.", "r²SCAN+rVV10 relaxation, 4 runs (58 atoms): from 8 s (16 k-points, 5 steps) to 23 s (96 k-points, 2 steps) on 16 vCPUs, summing to 61 s.", "r²SCAN+rVV10 single point with band energies, 2 runs (58 atoms, 24 k-points): 9 s (bands at 17 k-points) and 15 s (bands at 35 k-points) on 16 vCPUs (AMD EPYC).", "Together these used 31 vCPU-minutes."]}}